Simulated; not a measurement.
{"formula": "La4Sn2P", "space_group": "C2/m", "property": "electric field gradients and quadrupole couplings", "method": {"name": "r²SCAN", "program": "dft", "known_error": "In our tests on 74 crystals, none a known magnet or with a U, 83 quadrupole couplings lay typically 10% from the measured ones, but small ones can be far off, and in four salts with nearly degenerate d orbitals Fe's Mössbauer splittings were mostly 1.6 to 3 times too large."}, "notes": ["The gradients are for atoms at rest. Vzz is the tensor's principal value of largest size. A coupling is the size of eQVzz/h, for the isotope's tabulated quadrupole moment Q (Stone, IAEA, INDC(NDS)-0833, 2021). A site's number counts its element's sites in the structure's order.", "Spin–orbit coupling is left out, which can move the gradients at and beside Sn. In our tests it moved some heavy elements' by next to nothing, and Bi's in Bi₂Se₃ by over half.", "The gradients are those of the magnetic state, whose order, uneven filling of the orbitals or slight distortion can give a site a gradient or an asymmetry that the structure's symmetry forbids. Where it makes a site's atoms differ, the largest is given. An NQR line leaves out the hyperfine field of that order, which would split it.", "The remaining notes are on the crystal's structure and ground state.", "r²SCAN can give a metal moments that are too large, or that the real one lacks, and can choose the wrong order."], "caution": "Some of these results are doubtful; see the notes after them.", "structure": {"cell": {"a": 12.403, "b": 4.654, "c": 9.165, "beta": 122.4}, "sites": [["La", "4i", 0.0887, 0, 0.3678], ["La", "4i", 0.329, 0, 0.9256], ["Sn", "4i", 0.3712, 0, 0.3384], ["P", "2a", 0, 0, 0]], "relaxed_in": "r²SCAN", "starting_structure": "a calculated one from the Alexandria database"}, "values": {"sites": {"La1": {"Vzz_1e21_V_per_m2": -9.14, "asymmetry": 0.1, "Vzz_axis": "towards a neighbouring P", "isotope": "139La", "quadrupole_coupling_size_MHz": 45.5, "highest_NQR_line_MHz": 9.74}, "La2": {"Vzz_1e21_V_per_m2": 12.6, "asymmetry": 0.07, "Vzz_axis": "at 66° to its shortest bond (to P)", "isotope": "139La", "quadrupole_coupling_size_MHz": 62.9, "highest_NQR_line_MHz": 13.5}, "Sn": {"Vzz_1e21_V_per_m2": 18.6, "asymmetry": 0.45}, "P": {"Vzz_1e21_V_per_m2": 2.1, "asymmetry": 0.2}}}, "ground_state": {"method": "r²SCAN", "program": "dft", "energy_above_hull_meV_per_atom": 74, "magnetic_order": "ferromagnetic", "kind_of_order_is_decided_in_this_method": false}, "notes_on_the_results": {"notes": ["At Sn and P, a coarser mesh of k-points may change the gradient by up to a quarter, or by 0.04 × 10²¹ V/m² where it is small.", "The remaining notes are on the crystal's structure and ground state.", "The magnetic order is undecided, since a rougher run with opposed spins, which are slight within the atomic spheres, ended near or below parallel spins and wasn't followed up."]}, "run_times": {"this_property": ["r²SCAN single point with electric field gradients, 2 runs (7 atoms, spin-polarised): 85 s (882 k-points) and 2.2 min (1,944 k-points) on 16 vCPUs (AMD EPYC)."]}}